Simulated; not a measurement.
{"formula": "LiRaH3", "space_group": "Pm-3m", "property": "band gap", "method": {"name": "HSE06, without phonons or spin–orbit coupling, but for the values that name the coupling", "program": "dft", "known_error": "In our tests on 150 semiconductors to which it gave 1 to 4 eV, HSE06 missed the measured gap by 0.3 eV on average, and was up to about 1 eV too narrow in ionic ones."}, "notes": ["The change that spin–orbit coupling makes to the gap is from HSE06 made self-consistent with it.", "The remaining notes are on the crystal's structure and ground state.", "Nearly all the compounds of Ra from which the hull is built are copies of like elements' compounds, so a missing competing phase is likelier than usual."], "structure": {"cell": {"a": 4.114}, "sites": [["Li", "1a", 0, 0, 0], ["Ra", "1b", 0.5, 0.5, 0.5], ["H", "3d", 0.5, 0, 0]], "relaxed_in": "r²SCAN", "starting_structure": "a calculated one, made by putting other elements into a structure from the Materials Project or the Crystallography Open Database, with its cell estimated from like compounds, by learned potentials and a fit to DFT's volumes"}, "values": {"band_gap_eV": 3.38, "gap_type": "indirect", "valence_top_at": "X", "conduction_bottom_at": "M", "least_direct_gap_eV": 4.18, "least_direct_gap_at": "X", "band_gap_with_spin_orbit_eV": 3.39, "least_direct_gap_with_spin_orbit_eV": 4.2}, "ground_state": {"method": "r²SCAN", "program": "dft", "energy_above_hull_meV_per_atom": 0, "band_gap_eV": 3.05, "band_gap_with_spin_orbit_eV": 3.07, "magnetic_order": "none"}, "run_times": {"this_property": ["HSE06 single point with band energies, 2 runs (5 atoms, bands at 2 k-points): 3 s (54 k-points) and 6 s (5×5×5 k-mesh) on 16 vCPUs.", "HSE06+SOC single point with band energies (5 atoms, 54 k-points, bands at 2 k-points): 1.7 min on 16 vCPUs (Intel Xeon).", "Together these used 30 vCPU-minutes."]}}